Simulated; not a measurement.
{"step": "Si2Cl6* → 2 SiCl3*", "covered_by": "F*, 24 in the cell, or 15.7 a nm²", "face": "TaSi₂(10-12)", "about": "Part of a network of reactions for the thermal atomic layer deposition of TaSi2 on itself. The slab was cut from the crystal at rev-vdW-DF2's lattice (a = 4.800, c = 6.586 Å), and is 7.6 Å thick, with its lowest 52% of atoms held and Si outermost. In rev-vdW-DF2 it had the lowest surface energy of 24 endings of 6 low-index faces that aren't polar, each in its smallest cell, at chemical potentials midway between those of the film's equilibria with its two neighbouring solids. In rev-vdW-DF2's tests of this slab with Cl, CO and an adatom, a finer k-mesh than the energies' moved an energy of adsorption by up to 0.009 eV (0.6%), a wider cell (where the site was the same) by 0.01 eV (0.7%), and more held layers by 0.06 eV (3.8%), where the percentages are of those energies' mean size.", "method": "Plane-wave PAW DFT in our DFT code. rev-vdW-DF2 made the structures and vibrations, from starts that learned potentials proposed, and r²SCAN+rVV10, optB88-vdW and RPBE are single points on those structures. optB88-vdW is close kin to rev-vdW-DF2, so their agreement shows little. RPBE has no dispersion, so it binds large fragments too weakly, to the slab and to each other. A star marks what is adsorbed. Energies are electronic, with no zero-point energy unless they say so. PET-MAD ran with D3 dispersion. The slab is Ta27Si60, with its lowest 45 atoms held, in a cell of 1.53 nm² by 27.5 Å, with a dipole correction. Its k-mesh is 2×2 shifted for structures and 3×3 shifted for energies, which are extrapolated from a Gaussian smearing of 0.2 eV. Each energy had a search for lower electronic states. rev-vdW-DF2's also tested for a magnet, and the other methods have spin only where it found one. In a bond or a structure the slab's atoms are marked (s) and the layer's (l), and z is from the slab's highest atom under the layer alone. Atoms count as bonded within 1.22 times the sum of their covalent radii plus 0.1 Å, and hollows of different stacking aren't told apart. Wavenumbers are with the slab held still, so by the reduced mass the stretch of a bond to one of its atoms is too low, by up to about half where that atom is much the lighter. The layer is held still too, so the stretch of a heavy atom's bond to one of its light atoms can be several times too low. The layer's copies are spectators, and whatever the equation names is added to them. Every structure has that same count, which stay whole on the slab but are arranged anew, and its energy is taken against the layer alone, as its own search arranged it, which needn't be the lowest way. What is added can squeeze the spectators into the rest of a small cell, which can cost more than on a wide face at this coverage. Only a metal atom that is added, bare or in a complex, may bond to spectators, and not if one of its ligands is their like. Any other bond to one counts as another species, and so as another step. Whether such a layer would form, or last at a process's temperature, isn't tested here. Each reactant and product is at its lowest found, in a cell of its own with the whole layer. But Si2Cl6* was sought by landing the free molecule, so a lower form may lie behind a barrier. A path may pass through such a form, and the values still count from the given one.", "the_layer_alone_in_rev-vdW-DF2": {"copies_by_their_bonds": {"F to 1 Si": 12, "F to 1 Si and 1 Ta": 11, "F to 2 Si": 1}, "it_rebuilds_the_face": "It moves atoms of the slab by up to about 1.8 Å."}, "search": "The learned potential PET-MAD began 36 scans and 80 guesses with the bonds half made, tried tops in 80 further arrangements of the spectators, and refined the lowest. Another search began from a low pose of Si2Cl6* that DFT had relaxed. DFT tried only the lowest few paths, and a lower one may exist. Moves between sites, of the spectators too, are taken to be faster than the step.", "known_errors": ["Against 15 barriers of small molecules on Ru, Rh, Ir and NiAl, derived from measurements (three are those of functionals that match molecular beams, one of them RPBE), the mean absolute error was 0.41 eV (46% of the mean size) in rev-vdW-DF2, 0.50 (55%) in r²SCAN+rVV10, 0.35 (39%) in optB88-vdW and 0.16 (18%) in RPBE. On average rev-vdW-DF2 put the 7 from the gas 0.56 eV (77%) too low, the 5 splittings on the surface 0.29 eV (31%) too low and the 3 recombinations 0.28 eV (22%) too high. In rev-vdW-DF2, 29 differences between them of over 0.2 eV (0.87 on average) were 58% off, and 86% had the right sign. So rev-vdW-DF2 missed our pass mark (0.2 eV and 25%, with differences under 50% off and 85% right in sign). RPBE met it. Trends between faces are barely tested. No measured case had a halogen, a precursor or a large ligand, or was on Mo or a silicide.", "That check is of clean faces. Among spectators only two values were checked, water's binding among O on Ru and CO's barrier to burning among O on Rh (with 0.44 of a layer, against the measured 0.5), and the mean absolute error was 0.18 eV (20% of the mean size) in rev-vdW-DF2, 0.33 (37%) in r²SCAN+rVV10, 0.18 (21%) in optB88-vdW and 0.27 (30%) in RPBE. These are too few for a pass.", "A lower arrangement may exist. A fragment that is no step's reactant has seldom had such a start.", "Of 161 random states and tops on covered faces, a search twice as long from another seed found one lower by over 0.1 eV for 29 (18%), by 1.12 eV at most, and only a higher one for 25. It found one for 1 of the 2 that had none.", "In 14 random cases with no spin in the narrower cells, VASP's r²SCAN+rVV10 gave the saddles' heights over their two ends within 0.008 eV of this program's on average (1.0% of their mean size), and 0.04 eV at worst."], "outcome": "The top is a saddle that was converged on DFT's forces, with a negative curvature along its mode. DFT relaxations from its two sides gave the structures before and after it. Those could stop at 0.05 eV/Å, so either may be a shelf and no true minimum.", "top_above_the_free_molecule_eV": {"covered": {"r²SCAN+rVV10": 2.92, "optB88-vdW": 2.77, "RPBE": 4.88, "signs": "agree"}, "clean": {"rev-vdW-DF2": 0.09, "r²SCAN+rVV10": 0.37, "optB88-vdW": -0.01, "RPBE": 1.67}}, "rise_of_the_top_from_the_clean_face_eV": {"r²SCAN+rVV10": 2.54, "optB88-vdW": 2.78, "RPBE": 3.22, "signs": "agree"}, "in_rev-vdW-DF2": {"apart": {}, "along_the_path": {"before": {"eV_against_the_top_on_the_structures_mesh": -1.12, "parting_Si2–Si5_Å": 2.35, "bonded": "no bond to the slab"}, "top": {"eV_against_the_top_on_the_structures_mesh": 0.0, "parting_Si2–Si5_Å": 3.03, "bonded": "Cl to 1 Si; Si to 1 Si"}, "after": {"eV_against_the_top_on_the_structures_mesh": -0.66, "parting_Si2–Si5_Å": 5.21, "bonded": "Cl to 1 Si; Si to 1 Si"}}, "at_the_top": {"bonds_to_the_slab_Å": {"Cl3–Si(s)": [2.29], "Si5–Si(s)": [2.47]}, "own_bonds_Å": {"Cl1–Si2": 2.08, "Si2–Cl3": 2.46, "Si2–Cl4": 2.08, "Si5–Cl6": 2.07, "Si5–Cl7": 2.08, "Si5–Cl8": 2.05}, "bader_charge_e": -0.41, "bader_charges_e": {"Cl1": -0.69, "Si2": 1.6, "Cl3": -0.66, "Cl4": -0.69, "Si5": 2.11, "Cl6": -0.7, "Cl7": -0.69, "Cl8": -0.7}, "work_function_eV": {"the_layer_alone": 6.37, "with_it": 6.1}, "to_the_nearest_spectators_Å": ["Cl3–F(l) 2.88", "Si5–F(l) 2.97", "Cl3–F(l) 2.98"], "structure_Å": "Cl1 0.00 0.00 2.75; Si2 -2.07 0.20 2.73; Cl3 -2.63 -0.35 0.40; Cl4 -2.80 -1.53 3.63; Si5 -3.52 2.83 2.39; Cl6 -4.56 1.85 3.89; Cl7 -4.55 4.64 2.36; Cl8 -1.60 3.42 2.81; Si(s) -1.54 -0.19 -1.61; Si(s) -4.30 2.22 0.13; F(l) -0.04 0.12 -0.76; F(l) -5.81 2.04 0.67; F(l) -0.94 -2.74 0.99"}}, "notes": ["In rev-vdW-DF2 the reactant's state has a rearranged layer and slab, which by themselves lie 0.80 eV below those against which the top is taken. The path wasn't joined to it, so no energy or rate is taken from that state.", "Past the top further bonds part, to give SiCl3* + SiCl2* + Cl*, so the path doesn't end at the equation's products."], "notes_on_the_results": {"doubts": ["The top, with the layer, moves an atom of the slab by about 1.96 Å, so it doesn't simply lie on the face as that was cut."]}, "run_times": ["a search for a fragment's layers with the learned potential PET-MAD (123 atoms): 4,101 s on 16 vCPUs (AMD EPYC).", "anneals by molecular dynamics, and relaxations with a learned potential, and not DFT (111 atoms): 147 s on one shared H100.", "relaxations with a learned potential, and not DFT (111 atoms): 2 s on one shared H100.", "rev-vdW-DF2 relaxation of a slab in our DFT code, 5 runs (111 atoms): 88 to 577 s each on 16 vCPUs (AMD EPYC, Intel Xeon).", "rev-vdW-DF2 single point on a slab in our DFT code, with a search for lower electronic states, 4 runs (111 to 119 atoms): 43 to 1,037 s each on 16 vCPUs (AMD EPYC, Intel Xeon).", "a search for a fragment's poses with the learned potential PET-MAD (95 atoms): 950 s on 16 vCPUs (AMD EPYC).", "a search for a step's saddles with the learned potential PET-MAD, 3 runs (95 to 119 atoms): 3,518 to 3,904 s each on 16 vCPUs (AMD EPYC, Intel Xeon).", "a search for a fragment's poses among spectators with the learned potential PET-MAD (119 atoms): 1,278 s on 16 vCPUs (AMD EPYC).", "rev-vdW-DF2 search for a saddle and its ends in our DFT code, with the learned potential PET-MAD choosing the steps (119 atoms): 1,028 s on 16 vCPUs (AMD EPYC).", "r²SCAN+rVV10 single point on a slab in our DFT code, with a search for lower electronic states, 2 runs (111 to 119 atoms): 447 to 655 s each on 16 vCPUs (Intel Xeon).", "optB88-vdW single point on a slab in our DFT code, with a search for lower electronic states, 2 runs (111 to 119 atoms): 72 to 148 s each on 16 vCPUs (AMD EPYC, Intel Xeon).", "RPBE single point on a slab in our DFT code, with a search for lower electronic states, 2 runs (111 to 119 atoms): 60 to 64 s each on 16 vCPUs (AMD EPYC).", "rev-vdW-DF2 force constants of an adsorbate by finite differences in our DFT code, 2 runs (119 atoms): 769 to 1,009 s each on 16 vCPUs (AMD EPYC, Intel Xeon)."]}